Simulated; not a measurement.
{"formula": "Ti2Cu3Si", "space_group": "P6_3/mmc", "property": "magnetic ground state among collinear orders", "method": {"name": "r²SCAN", "program": "dft", "known_error": "On metals with no moment on V to Ni or in an f shell in our tests, it told rightly whether a magnet has a net moment or is an antiferromagnet in 4 of 7, gave moments to 7 of 18 that have no magnetic order, and made weak magnets' moments several times too large. Its competing phases and elements may have used any of our builds. Put on one zero, their energies agreed within 0.13 meV per atom in nine of ten, but about one magnetic run in fifty ended in another state."}, "notes": ["The moments are spins alone, and a site's is that within a sphere whose radius is about 0.4 of its atom's shortest bond.", "The polarisation is averaged over about 0.1 eV.", "r²SCAN can give a metal moments that are too large, or that the real one lacks, and can choose the wrong order."], "caution": "Some of these results are doubtful; see the notes after them.", "structure": {"cell": {"a": 4.868, "c": 7.753}, "sites": [["Ti", "4f", "1/3", "2/3", 0.0603], ["Cu", "6h", 0.8307, 0.6614, 0.25], ["Si", "2a", 0, 0, 0]], "relaxed_in": "r²SCAN", "starting_structure": "a calculated one from the Alexandria database"}, "values": {"magnetic_order": "ferromagnetic", "kind_of_order_is_decided_in_this_method": true, "net_moment_μB_per_formula_unit": 2.7, "magnetisation_T": 0.4, "site_moments_μB": {"Ti": 0.99, "Cu": 0.06, "Si": -0.06}, "spin_polarisation_at_fermi_level_percent": 10, "list_of_orders": [{"order": "parallel spins", "energy_meV_per_magnetic_atom": 0}, {"order": "spins opposed in none of the Ti–Ti pairs at 2.94 Å, 1/3 at 2.96 Å and 7/9 at 5.69 Å", "energy_meV_per_magnetic_atom": 80}, {"order": "spins opposed in none of the Ti–Ti pairs at 2.94 Å, 1/3 at 2.96 Å and 2/3 at 5.69 Å", "energy_meV_per_magnetic_atom": 81}, {"order": "spins opposed in all of the Ti–Ti pairs at 2.94 Å, none at 2.96 Å and 2/3 at 5.69 Å (0.8 μB on Ti)", "energy_meV_per_magnetic_atom": 82}]}, "ground_state": {"method": "r²SCAN", "program": "dft", "energy_above_hull_meV_per_atom": 11}, "notes_on_the_results": {"notes": ["By their coarse meshes of k-points, the list's energies can be several meV off.", "This is the lowest state found from 11 collinear starts. The list's distances and energies, per Ti, are from rougher runs with fewer k-points, on the structure relaxed from parallel spins. With the two compared states relaxed and with the full k-points, the best other state (spins opposed in all of the pairs at 2.94 Å, none at 2.96 Å and 2/3 at 5.69 Å) lies 71 meV per Ti higher. The list leaves out further states, from +100 up."]}}